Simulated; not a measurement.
{"formula": "CrTeS4", "space_group": "P2/m", "property": "electric field gradients and quadrupole couplings", "method": {"name": "r²SCAN+rVV10", "program": "dft", "known_error": "In our tests on 74 crystals, none a known magnet or with a U, 83 quadrupole couplings lay typically 10% from the measured ones, but small ones can be far off, and in four salts with nearly degenerate d orbitals Fe's Mössbauer splittings were mostly 1.6 to 3 times too large."}, "notes": ["The gradients are for atoms at rest. Vzz is the tensor's principal value of largest size. A coupling is the size of eQVzz/h, for the isotope's tabulated quadrupole moment Q (Stone, IAEA, INDC(NDS)-0833, 2021). A site's number counts its element's sites in the structure's order.", "Spin–orbit coupling is left out, which can move the gradients at and beside Te. In our tests it moved some heavy elements' by next to nothing, and Bi's in Bi₂Se₃ by over half.", "The gradients are those of the magnetic state, whose order, uneven filling of the orbitals or slight distortion can give a site a gradient or an asymmetry that the structure's symmetry forbids. Where it makes a site's atoms differ, the largest is given. An NQR line leaves out the hyperfine field of that order, which would split it.", "The remaining notes are on the crystal's structure and ground state.", "r²SCAN+rVV10 can give a metal moments that are too large, or that the real one lacks, and can choose the wrong order."], "caution": "Some of these results are doubtful; see the notes after them.", "values": {"sites": {"Cr": {"Vzz_1e21_V_per_m2": 0.94, "asymmetry": 0.04, "isotope": "53Cr", "quadrupole_coupling_size_MHz": 3.42, "highest_NQR_line_MHz": 1.71}, "Te": {"Vzz_1e21_V_per_m2": -5.78, "asymmetry": 0.79}, "S1": {"Vzz_1e21_V_per_m2": -10.1, "asymmetry": 0.05, "Vzz_axis": "at 16° to its shortest bond (to Cr)", "isotope": "33S", "quadrupole_coupling_size_MHz": 16.9, "highest_NQR_line_MHz": 8.48}, "S2": {"Vzz_1e21_V_per_m2": 13.5, "asymmetry": 0.3, "Vzz_axis": "towards a neighbouring Te", "isotope": "33S", "quadrupole_coupling_size_MHz": 22.7, "highest_NQR_line_MHz": 11.5}}}, "structure": {"cell": {"a": 6.225, "b": 3.571, "c": 5.688, "beta": 91.7}, "sites": [["Cr", "1a", 0, 0, 0], ["Te", "1e", 0.5, 0.5, 0], ["S", "2m", 0.3134, 0, 0.2528], ["S", "2n", 0.1441, 0.5, 0.7661]], "relaxed_in": "r²SCAN+rVV10", "starting_structure": "a calculated one from the Alexandria database"}, "ground_state": {"method": "r²SCAN+rVV10", "program": "dft", "energy_above_hull_meV_per_atom": 48, "magnetic_order": "antiferromagnetic", "kind_of_order_is_decided_in_this_method": false}, "notes_on_the_results": {"notes": ["By Löwdin's projections, S1's p orbital along the axis of Vzz holds 1.68 electrons, and the two across it 1.41 each on average; S2's p orbital along the axis of Vzz holds 1.29 electrons, and the two across it 1.64 each on average. These counts move charge from anions to cations, so they compare only between sites with like neighbours, and to about 0.03 electron. In our tests such counts followed large changes of a gradient, but not always those of about 10%.", "At Cr and Te, a coarser mesh of k-points may change the gradient by up to a quarter, or by 0.04 × 10²¹ V/m² where it is small.", "The remaining notes are on the crystal's structure and ground state.", "The magnetic order is undecided, since the lowest states are too close to rank with confidence.", "The ground state's bands, in r²SCAN+rVV10, touch or overlap only slightly, and that functional can close a real gap."]}, "run_times": {"this_property": ["r²SCAN+rVV10 single point with electric field gradients, 2 runs (12 atoms, spin-polarised): 27 s (336 k-points) and 45 s (728 k-points) on 16 vCPUs (AMD EPYC).", "r²SCAN+rVV10 single point (12 atoms, 336 k-points, spin-polarised): 28 s on 16 vCPUs (AMD EPYC).", "Together these used 27 vCPU-minutes."]}}